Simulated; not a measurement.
{"material": "Pm-3m TiRu(100) on Pm-3m Ti₃InN(100)", "family": "joints between two conductors", "design": {"substrate": "Ti3InN", "film": "TiRu", "fit": 1}, "method": "One abrupt interface between two stoichiometric slabs in vacuum, at 0 K, with the film strained to the substrate. Indices are on the axes of each space group's standard setting. Each crystal was relaxed beforehand in r²SCAN+rVV10 in VASP. The learned potential PET-MAD ranked its faces and endings, and with D3 chose the arrangement, and but for magnetic metals and some other magnets set the film's thinning and inner displacements and each slab's far face, which DFT holds as they are. r²SCAN+rVV10 in our DFT code (PAW, 480 eV, dipole correction) relaxed up to 6 Å on each side of the interface, and the same atoms of each slab alone, for up to three pairs of endings. The values are those of the pair with the highest work of separation less the cost of its two cuts, which is the potential's less what the bare slabs gain in DFT.", "check_against_measurements": {"summary": "The works were compared with published values for 30 pairs. The 6 pairs of solid elements, whose values rest on estimated surface energies, were 0.27 J/m² off (root mean square), but the 24 of a metal on a carbide, nitride or boride, mostly measured as liquid drops and then raised by 28% (the median by which the solid metals' calculated surface energies exceed their liquids' measured surface tensions), were 1.3 J/m² too high on average, and their differences hardly beat predicting none (1.15 against 1.26 J/m²). The work functions of 41 faces, nearly all of elements, were 0.31 eV off, and 0.11 eV too low on average. Works between other compounds, and the distance, are unchecked. About a fifth of the library was added after this comparison: most of its magnets, ordered alloys and semimetals, every crystal of over 24 atoms, and those with Pr, Nd or a noble gas.", "properties": {"work of separation": {"bar": "missed, with an error in a change of 1.18 J/m², against a bar of 0.45 and 1.44 for predicting no change", "least_change_taken_as_resolved": "1.45 J/m²"}, "contact potential": {"bar": "missed, with an error in a change of 0.41 eV, against a bar of 0.30 and 0.82 for predicting no change", "least_change_taken_as_resolved": "0.45 eV"}}}, "warnings": ["Nothing tests how far the two crystals would react in time, or whether this interface could be grown. Other faces, endings or oxygen contents can give very different values."], "substrate": {"formula": "Ti3InN", "space_group": "Pm-3m", "lattice_lengths_A": [4.179, 4.179, 4.179], "face": "(100)", "cells_in_the_ending": 1, "outer_planes_before_relaxing": "Ti₂N, TiIn at 2.1 Å", "on_the_relaxed_bare_face": "each element's outermost atom lies at a depth of 0.0 Å for N, 0.3 Å for Ti and 2.2 Å for In", "bare_work_function_eV": 3.67}, "film": {"formula": "TiRu", "space_group": "Pm-3m", "lattice_lengths_A": [3.064, 3.064, 3.064], "face": "(100)", "cells_in_the_ending": 1, "outer_planes_before_relaxing": "Ru, Ti at 1.5 Å", "on_the_relaxed_bare_face": "each element's outermost atom lies at a depth of 0.0 Å for Ru and 1.3 Å for Ti", "note": "The lattice lengths are the unstrained crystal's, and the bare levels the strained film's.", "bare_work_function_eV": 4.01}, "fit": "2 cells of TiRu(100) on 1 of Ti₃InN(100), with [01-1] along [010], in 17.5 Å² and 31 atoms; the film is strained by −3.6% and −3.6% in the plane and +1.5% along its normal", "values": {"work_of_separation_J_per_m2": 6.13, "shortest_distance_across_A": 2.07, "contact_potential_eV": 0.34}, "standard_errors": {}, "definitions": {"work_of_separation_J_per_m2": "The energy to part the interface into two relaxed slabs, with the film still strained.", "shortest_distance_across_A": "The shortest distance between an atom of the substrate and one of the film.", "contact_potential_eV": "The film's work function less the substrate's, on the bare faces that join."}, "search": ["the learned potential PET-MAD, with D3's dispersion, relaxed 32 placings of 4 pairs of endings, and has a work of separation of 6.86 J/m² for this one", "Ti₃InN ends, before relaxing and in one cell of its face, in Ti₂N, TiIn at 2.1 Å", "TiRu ends, before relaxing and in one cell of its face, in Ru, Ti at 1.5 Å"], "other_endings": ["in the same DFT with Ti₃InN ending in TiIn, Ti₂N at 2.1 Å, which ranks 0.80 J/m² behind: contact potential −0.31 eV and work of separation 5.30 J/m², with a bare work function of 4.32 eV for Ti₃InN and Ru–Ti nearest across (its joined cell's furthest atom, of In, moved 0.14 Å)", "in the same DFT with TiRu ending in Ti, Ru at 1.5 Å, which ranks 1.10 J/m² behind: contact potential +0.65 eV and work of separation 5.02 J/m², with a bare work function of 4.32 eV for TiRu and Ti–N nearest across (its joined cell's furthest atom, of Ti, moved 0.11 Å)"], "bonding": "shortest distance across 2.07 Å (Ru–N, the film's atom first); contacts within 1.17 times their covalent radii and 0.7 Å of both atoms' shortest: Ru–N 5.7 per nm² at 2.07 Å, Ru–Ti 45.8 per nm² at 2.65–2.73 Å, Ti–Ti 11.5 per nm² at 3.22 Å", "structure": {"cell_A": [[4.179, 0.0, 0.0], [0.0, 4.179, 0.0], [0.0, 0.0, 38.4]], "symbols": "Ti In Ti Ti N Ti In Ti Ti N Ti In Ti Ti N Ti Ru Ti Ru Ti Ru Ti Ru Ti Ru Ti Ru Ti Ru Ti Ru", "substrate_atoms": 15, "positions_from_the_learned_potential_A": [[2.09, 2.09, 7.76], [4.18, 4.18, 7.57], [4.17, 2.09, 9.69], [2.09, 0.0, 9.7], [2.09, 2.09, 9.82], [2.09, 2.09, 11.85], [0.0, 0.0, 11.84], [4.18, 2.09, 13.91], [2.09, 0.0, 13.91], [2.09, 2.09, 13.92], [2.09, 2.09, 15.96], [0.0, 0.0, 15.99], [0.0, 2.09, 18.33], [2.09, 0.0, 18.33], [2.09, 2.09, 17.97], [2.09, 0.01, 30.83], [2.09, 2.09, 29.32], [2.09, 0.01, 27.74], [2.09, 2.09, 26.19], [2.09, 0.01, 24.64], [2.09, 2.09, 23.1], [2.09, 0.01, 21.54], [2.09, 2.1, 20.05], [0.0, 2.1, 30.83], [0.0, 0.0, 29.32], [0.0, 2.1, 27.74], [0.0, 0.01, 26.19], [0.0, 2.1, 24.64], [0.0, 0.0, 23.1], [0.0, 2.09, 21.54], [0.0, 0.01, 19.97]], "relaxed_positions_A": [[2.09, 2.09, 7.76], [4.18, 4.18, 7.57], [4.17, 2.09, 9.69], [2.09, 0.0, 9.7], [2.09, 2.09, 9.82], [2.09, 2.09, 11.85], [0.0, 0.0, 11.84], [4.18, 2.09, 13.93], [2.09, 0.0, 13.93], [2.09, 2.09, 13.93], [2.09, 2.09, 16.01], [0.0, 0.0, 16.08], [0.0, 2.09, 18.36], [2.09, 0.0, 18.36], [2.09, 2.09, 18.05], [2.09, 0.01, 30.92], [2.09, 2.09, 29.41], [2.09, 0.01, 27.83], [2.09, 2.09, 26.28], [2.09, 0.0, 24.72], [2.09, 2.09, 23.16], [2.09, 0.0, 21.58], [2.09, 2.09, 20.11], [0.0, 2.1, 30.92], [0.0, 0.0, 29.41], [0.0, 2.1, 27.83], [0.0, 0.0, 26.28], [0.0, 2.09, 24.72], [0.0, 0.0, 23.14], [0.0, 2.09, 21.58], [0.0, 0.0, 19.99]], "largest_force_eV_per_A": 0.013}, "run_times": ["structure search with the learned potential PET-MAD and D3 (31 atoms): 84 s on 16 vCPUs (AMD EPYC).", "r²SCAN+rVV10 relaxation of a slab in our DFT code, 7 runs (15 to 31 atoms): 21 to 156 s each on 16 vCPUs (AMD EPYC, Intel Xeon).", "r²SCAN+rVV10 single point of a slab in our DFT code, 7 runs (15 to 31 atoms): 12 to 171 s each on 16 vCPUs (AMD EPYC, Intel Xeon)."]}